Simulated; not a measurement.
{"material": "amorphous Al₀.₅Mg₀.₅O₀.₉₁N₀.₂₃ on monolayer WS₂", "family": "amorphous insulators on monolayer channels", "design": {"channel": "WS2", "host": "Mg", "guest": "Al", "share": 0.5, "nitrogen": 0.2}, "what": "one periodic stack of amorphous Al₀.₅Mg₀.₅O₀.₉₁N₀.₂₃ and monolayer WS₂, with two interfaces", "formula": "Al34Mg34W12H8N16O65S24", "method": "A stack is periodic, with one perfect trigonal prismatic sheet of 12 formula units between the two faces of a film of the insulator. The film was melted and quenched alone by the learned potential PET-MAD, with every mass set to 25 u, and four hydrogens on each face, which extra anions balance (two H₂O in an oxide). Restraints kept it within 21 Å, the anions apart, and each hydrogen on an anion near its face. That potential, with D3's dispersion, laid the sheet on the film and set the stack's height. Then r²SCAN+rVV10 relaxed its atoms for up to about eight steps at Γ, and r²SCAN at one other k-point lined up the sheet and the film's middle by the potentials at their atoms. The insulator's edges are medians over 6 cells of the glass alone, which PET-MAD quenched and r²SCAN relaxed. They are from PBE0 with 1/ε∞ of exact exchange, in one snapshot of PET-MAD's zero-point and 300 K vibrations. The sheet is cut from the 2H crystal, as r²SCAN+rVV10 relaxes that. Its edges are the free sheet's in HSE06, each moved as spin–orbit coupling moves r²SCAN's. The code is our DFT code, but for the crystal, the spin–orbit shifts and the glass's ε∞, which are VASP's.", "check_against_measurements": {"summary": "This method failed its check, against 20 barriers for holes by photoemission on MoS₂ and WS₂ of one or more layers. A change of insulator was 1.31 eV off (root mean square), where 0.5 was allowed and predicting no change gives 1.28. The values were 1.0 eV off, and the worst, one each of TiO₂ and ZnO, 2.5 eV. Three changes of channel on silica were 0.95 eV off, against 0.57. Six conduction edges by internal photoemission were from 0.4 eV too low to 1.4 eV too high. These figures are from before hydrogen was tethered to the anions in the melt. The channel's gap, which the barrier for electrons subtracts, is unchecked, as are the density, the permittivity and the bonds.", "properties": {}}, "caveats": ["The barriers rest on the dipoles of the film's faces, which the potential and the assumed amount of hydrogen set, and the standard errors leave that out. The potential feels no long-range field, and nothing keeps a film unpolarised. So a stack's barriers are for the film's middle, between faces whose own can differ by 2 eV. An insulator that is grown on a sheet may meet it quite differently, and its screening of the sheet's gap isn't included.", "A stack has a gap if r²SCAN gives it over 0.3 eV at its one k-point. The others are averaged in, and the mean is unsound if they are the majority.", "By our own rule, a cell is partly crystallised if its cations' strongest Bragg peak is over half a perfect crystal's. Glassy ones have 0.15 to 0.4 of it, and some lie between.", "The hybrid's gaps of these glasses can miss those of real films by about 2 eV either way. Silica's is 9.9 eV against a measured 8.9 (Afanas'ev and Stesmans, 2000).", "The quick quench leaves defects in some films, such as molecules of water, or silicon with under four anions."], "against_photoemission": "This very pair wasn't compared. In the check's Al₂O₃ on monolayer WS₂, the barrier for holes is 0.32 eV above one group's measured value. Nitrogen moves the valence edge, and this design may miss by another amount.", "this_stack": {"electron_barrier_ev": 2.463, "hole_barrier_ev": 0.471, "r2scan_gap_at_one_k_point_ev": 0.846}, "mean_of_all_stacks": {"electron_barrier_ev": 2.259, "hole_barrier_ev": 0.674, "percent_with_a_gap": 93.75}, "partly_crystallised": false, "strongest_bragg_peak_of_the_cations": 0.199, "closest_pair_across_without_hydrogen": {"atoms": "S–Mg", "angstrom": 2.84}, "hydrogens_on_no_anion": 0, "oxygens_with_two_or_more_hydrogens": 0, "quench_ps": 15.3, "structure_from_learned_potential": {"lattice_angstrom": [[10.97, 0.0, 0.0], [-5.485, 9.5, 0.0], [0.0, 0.0, 26.652]], "sites_fractional": [["W", 0.1214, 0.6628, 0.0514], ["S", 0.7865, 0.329, 0.992], ["S", 0.7877, 0.3286, 0.1083], ["W", 0.2888, 0.995, 0.0527], ["S", 0.9551, 0.6645, 0.9933], ["S", 0.9538, 0.6606, 0.1106], ["W", 0.1198, 0.1647, 0.0515], ["S", 0.7896, 0.8289, 0.9929], ["S", 0.7863, 0.8292, 0.1102], ["W", 0.2869, 0.4964, 0.0502], ["S", 0.9541, 0.162, 0.9916], ["S", 0.9524, 0.1634, 0.1089], ["W", 0.4549, 0.8298, 0.0511], ["S", 0.1212, 0.4978, 0.9917], ["S", 0.1204, 0.4949, 0.1094], ["W", 0.4538, 0.3295, 0.0514], ["S", 0.12, 0.9952, 0.9969], ["S", 0.1211, 0.9975, 0.1109], ["W", 0.6215, 0.6622, 0.0512], ["S", 0.2875, 0.3285, 0.9921], ["S", 0.2857, 0.3312, 0.1087], ["W", 0.7873, 0.9956, 0.0509], ["S", 0.4559, 0.6639, 0.9924], ["S", 0.454, 0.6617, 0.1094], ["W", 0.6205, 0.1612, 0.051], ["S", 0.2878, 0.8304, 0.9929], ["S", 0.2885, 0.8282, 0.1106], ["W", 0.7876, 0.496, 0.0511], ["S", 0.4521, 0.1608, 0.993], ["S", 0.4548, 0.1637, 0.1103], ["W", 0.9525, 0.8271, 0.053], ["S", 0.6209, 0.4953, 0.9923], ["S", 0.621, 0.4957, 0.1097], ["W", 0.9546, 0.3296, 0.05], ["S", 0.6211, 0.9956, 0.9921], ["S", 0.6216, 0.996, 0.1098], ["Mg", 0.7223, 0.3641, 0.2679], ["O", 0.1712, 0.4156, 0.8453], ["Al", 0.3907, 0.8396, 0.5503], ["O", 0.3907, 0.859, 0.6175], ["Mg", 0.9245, 0.795, 0.6815], ["Mg", 0.5137, 0.3868, 0.6294], ["Al", 0.026, 0.0743, 0.7431], ["N", 0.0169, 0.2056, 0.2336], ["O", 0.7344, 0.5273, 0.8663], ["Al", 0.6605, 0.4694, 0.7203], ["N", 0.3906, 0.674, 0.3454], ["Al", 0.4884, 0.153, 0.3142], ["O", 0.1838, 0.1519, 0.5003], ["O", 0.5341, 0.9784, 0.5158], ["Mg", 0.0745, 0.6376, 0.7277], ["Mg", 0.305, 0.6412, 0.6324], ["Al", 0.242, 0.9595, 0.7436], ["O", 0.8494, 0.9905, 0.7219], ["Mg", 0.3412, 0.69, 0.4543], ["O", 0.9044, 0.3146, 0.4453], ["O", 0.3947, 0.3982, 0.5117], ["O", 0.4792, 0.9832, 0.331], ["Mg", 0.0054, 0.3726, 0.2567], ["O", 0.1543, 0.9651, 0.8917], ["N", 0.3675, 0.6607, 0.536], ["N", 0.6806, 0.652, 0.5273], ["Mg", 0.1802, 0.9707, 0.4982], ["O", 0.7337, 0.6596, 0.7161], ["O", 0.5243, 0.2253, 0.8573], ["O", 0.5351, 0.2122, 0.2527], ["N", 0.6627, 0.2622, 0.3443], ["O", 0.5739, 0.5924, 0.6242], ["Al", 0.483, 0.0266, 0.457], ["N", 0.8046, 0.5504, 0.3055], ["O", 0.1615, 0.2326, 0.7142], ["O", 0.8068, 0.2527, 0.8433], ["O", 0.1246, 0.9601, 0.6291], ["Al", 0.7204, 0.6477, 0.3224], ["Al", 0.5007, 0.8234, 0.83], ["O", 0.018, 0.1437, 0.5986], ["Mg", 0.1138, 0.759, 0.4208], ["O", 0.0943, 0.3796, 0.5492], ["Al", 0.9818, 0.5423, 0.6254], ["Mg", 0.9228, 0.077, 0.2905], ["O", 0.6793, 0.413, 0.7801], ["Al", 0.2531, 0.5273, 0.3067], ["O", 0.0504, 0.6572, 0.8757], ["N", 0.003, 0.0693, 0.8115], ["Al", 0.4263, 0.5364, 0.3854], ["Mg", 0.4909, 0.4879, 0.2532], ["O", 0.897, 0.2475, 0.7507], ["O", 0.2571, 0.8788, 0.5379], ["O", 0.8127, 0.0359, 0.5], ["O", 0.2382, 0.9972, 0.8061], ["O", 0.6399, 0.8835, 0.592], ["O", 0.4989, 0.6718, 0.8702], ["O", 0.6167, 0.6722, 0.2786], ["Mg", 0.001, 0.5818, 0.3326], ["O", 0.991, 0.9077, 0.5374], ["N", 0.3492, 0.6657, 0.7986], ["Al", 0.7293, 0.4428, 0.3642], ["Al", 0.9104, 0.625, 0.8325], ["O", 0.7435, 0.0216, 0.3228], ["Mg", 0.4109, 0.2313, 0.5382], ["O", 0.958, 0.3705, 0.6409], ["O", 0.3179, 0.408, 0.2949], ["O", 0.1925, 0.5552, 0.6992], ["O", 0.84, 0.8334, 0.6238], ["O", 0.5985, 0.515, 0.3738], ["Al", 0.6956, 0.0211, 0.5463], ["Mg", 0.0645, 0.3412, 0.3975], ["Mg", 0.0571, 0.3486, 0.7024], ["Mg", 0.7221, 0.3082, 0.6116], ["O", 0.3333, 0.1322, 0.3362], ["Mg", 0.9879, 0.2389, 0.8317], ["O", 0.9546, 0.117, 0.4149], ["O", 0.2219, 0.5252, 0.2366], ["O", 0.7617, 0.791, 0.3638], ["Mg", 0.6866, 0.6845, 0.4281], ["N", 0.9625, 0.5303, 0.7877], ["Mg", 0.9868, 0.0299, 0.4822], ["N", 0.0141, 0.8659, 0.4409], ["Al", 0.9337, 0.4842, 0.4552], ["Mg", 0.1399, 0.5753, 0.8314], ["N", 0.4921, 0.9614, 0.8622], ["O", 0.2631, 0.8147, 0.7311], ["Al", 0.5488, 0.8928, 0.6493], ["Al", 0.6882, 0.741, 0.5881], ["Mg", 0.3427, 0.3096, 0.7528], ["Al", 0.7198, 0.5007, 0.543], ["O", 0.8684, 0.3971, 0.2219], ["Al", 0.6202, 0.1348, 0.8408], ["Al", 0.4827, 0.5837, 0.5083], ["Mg", 0.2349, 0.2339, 0.3357], ["O", 0.1403, 0.626, 0.5911], ["N", 0.0711, 0.4382, 0.3285], ["N", 0.4898, 0.6358, 0.4424], ["O", 0.6548, 0.9111, 0.79], ["N", 0.6439, 0.334, 0.6764], ["Mg", 0.2077, 0.2836, 0.5548], ["O", 0.3743, 0.1197, 0.7144], ["Mg", 0.9505, 0.9466, 0.3839], ["Mg", 0.1768, 0.9578, 0.3089], ["O", 0.2298, 0.9935, 0.2362], ["Mg", 0.8094, 0.8697, 0.7886], ["Al", 0.576, 0.3908, 0.834], ["Mg", 0.3246, 0.2707, 0.4517], ["Al", 0.8192, 0.3422, 0.7837], ["O", 0.3952, 0.3468, 0.2045], ["O", 0.621, 0.0456, 0.6871], ["O", 0.431, 0.4145, 0.8174], ["N", 0.1234, 0.596, 0.4674], ["Al", 0.3546, 0.5216, 0.8338], ["O", 0.9218, 0.7876, 0.8201], ["Al", 0.3493, 0.8206, 0.3578], ["O", 0.6461, 0.0696, 0.4223], ["Mg", 0.6093, 0.8143, 0.3224], ["O", 0.0091, 0.6756, 0.667], ["Mg", 0.3876, 0.17, 0.2077], ["Al", 0.34, 0.7002, 0.7332], ["Mg", 0.1856, 0.832, 0.6089], ["O", 0.5925, 0.3372, 0.566], ["O", 0.7753, 0.1835, 0.5763], ["Mg", 0.3526, 0.0285, 0.8665], ["Al", 0.5597, 0.1669, 0.7101], ["O", 0.8265, 0.5298, 0.4906], ["O", 0.4088, 0.1335, 0.4709], ["Al", 0.1674, 0.5591, 0.5314], ["O", 0.2746, 0.3607, 0.3963], ["Mg", 0.2216, 0.3318, 0.2222], ["Al", 0.5685, 0.631, 0.6884], ["O", 0.0574, 0.0419, 0.3245], ["O", 0.8935, 0.5358, 0.3972], ["Al", 0.9926, 0.9707, 0.5965], ["O", 0.4846, 0.4505, 0.7095], ["O", 0.8406, 0.5119, 0.5894], ["O", 0.1719, 0.7826, 0.3446], ["Al", 0.0734, 0.9597, 0.8323], ["O", 0.3282, 0.2538, 0.6042], ["Al", 0.6594, 0.0966, 0.3551], ["O", 0.6387, 0.1583, 0.7693], ["O", 0.0776, 0.9464, 0.7255], ["N", 0.4791, 0.7324, 0.6867], ["Al", 0.8212, 0.133, 0.4463], ["Mg", 0.234, 0.1378, 0.6615], ["Al", 0.737, 0.0589, 0.7433], ["Al", 0.9575, 0.2633, 0.5898], ["O", 0.3581, 0.8663, 0.4244], ["Mg", 0.8995, 0.7386, 0.4996], ["H", 0.1587, 0.9361, 0.2121], ["H", 0.2356, 0.5986, 0.2133], ["H", 0.9632, 0.1647, 0.201], ["H", 0.8442, 0.3561, 0.1889], ["H", 0.1215, 0.9779, 0.9237], ["H", 0.7354, 0.5358, 0.9024], ["H", 0.5151, 0.6785, 0.9061], ["H", 0.0882, 0.7373, 0.8983]]}, "structure_after_r2scan": {"lattice_angstrom": [[10.97, 0.0, 0.0], [-5.485, 9.5, 0.0], [0.0, 0.0, 26.652]], "sites_fractional": [["W", 0.0342, 0.6428, 0.0494], ["S", 0.7008, 0.3096, 0.9896], ["S", 0.7, 0.3101, 0.1075], ["W", 0.2004, 0.9762, 0.0501], ["S", 0.8683, 0.6443, 0.9904], ["S", 0.8665, 0.6419, 0.1084], ["W", 0.0338, 0.1446, 0.0499], ["S", 0.7013, 0.8102, 0.9901], ["S", 0.6995, 0.8098, 0.1081], ["W", 0.2001, 0.4768, 0.0489], ["S", 0.8678, 0.1438, 0.9901], ["S", 0.8655, 0.1435, 0.1079], ["W", 0.3686, 0.8114, 0.0492], ["S", 0.0341, 0.477, 0.9899], ["S", 0.0338, 0.4762, 0.1081], ["W", 0.3682, 0.3114, 0.0495], ["S", 0.0324, 0.9772, 0.9923], ["S", 0.0332, 0.9768, 0.109], ["W", 0.5342, 0.6432, 0.0488], ["S", 0.2004, 0.3098, 0.9904], ["S", 0.2014, 0.3115, 0.1081], ["W", 0.6996, 0.9767, 0.0489], ["S", 0.3669, 0.6439, 0.99], ["S", 0.3678, 0.6435, 0.1079], ["W", 0.5349, 0.1421, 0.0488], ["S", 0.2012, 0.8108, 0.991], ["S", 0.2011, 0.8093, 0.1086], ["W", 0.7002, 0.4769, 0.0487], ["S", 0.3672, 0.1429, 0.991], ["S", 0.3693, 0.1439, 0.1082], ["W", 0.8665, 0.8092, 0.0499], ["S", 0.5334, 0.4764, 0.9896], ["S", 0.5349, 0.4778, 0.1077], ["W", 0.8674, 0.3105, 0.0489], ["S", 0.5341, 0.9762, 0.9895], ["S", 0.5346, 0.977, 0.1084], ["Mg", 0.7351, 0.3692, 0.2705], ["O", 0.197, 0.4272, 0.8473], ["Al", 0.4212, 0.8538, 0.5526], ["O", 0.4184, 0.8734, 0.6193], ["Mg", 0.9476, 0.8032, 0.6815], ["Mg", 0.537, 0.3936, 0.6292], ["Al", 0.0495, 0.0837, 0.7442], ["N", 0.0159, 0.1997, 0.2297], ["O", 0.7558, 0.5342, 0.867], ["Al", 0.6857, 0.4785, 0.7204], ["N", 0.3945, 0.6747, 0.341], ["Al", 0.5041, 0.178, 0.3252], ["O", 0.2082, 0.1585, 0.4966], ["O", 0.5621, 0.9865, 0.5152], ["Mg", 0.0975, 0.6458, 0.729], ["Mg", 0.3313, 0.649, 0.6335], ["Al", 0.2642, 0.9682, 0.7441], ["O", 0.8734, 0.0011, 0.723], ["Mg", 0.3626, 0.7109, 0.4617], ["O", 0.9213, 0.3158, 0.4474], ["O", 0.4183, 0.4055, 0.509], ["O", 0.486, 0.9975, 0.3308], ["Mg", 0.0031, 0.3676, 0.2537], ["O", 0.179, 0.9791, 0.8941], ["N", 0.3932, 0.6712, 0.539], ["N", 0.7007, 0.6575, 0.5263], ["Mg", 0.2062, 0.9755, 0.4951], ["O", 0.757, 0.6686, 0.717], ["O", 0.5466, 0.2334, 0.8583], ["O", 0.5273, 0.2699, 0.2664], ["N", 0.6927, 0.2635, 0.3427], ["O", 0.5968, 0.5994, 0.6245], ["Al", 0.5087, 0.0336, 0.4563], ["N", 0.8439, 0.554, 0.3056], ["O", 0.184, 0.2413, 0.7147], ["O", 0.8312, 0.2638, 0.8454], ["O", 0.146, 0.9656, 0.6303], ["Al", 0.7384, 0.6288, 0.3254], ["Al", 0.5269, 0.8333, 0.8318], ["O", 0.0433, 0.1485, 0.5989], ["Mg", 0.1136, 0.7475, 0.4192], ["O", 0.1203, 0.3882, 0.5514], ["Al", 0.0043, 0.5496, 0.6263], ["Mg", 0.9295, 0.0709, 0.2883], ["O", 0.7018, 0.4203, 0.7805], ["Al", 0.2613, 0.521, 0.3011], ["O", 0.0712, 0.6676, 0.8789], ["N", 0.0292, 0.0795, 0.8125], ["Al", 0.4009, 0.5531, 0.3898], ["Mg", 0.4931, 0.4412, 0.2573], ["O", 0.9221, 0.258, 0.7529], ["O", 0.2889, 0.8939, 0.5385], ["O", 0.8371, 0.0409, 0.4991], ["O", 0.2573, 0.9937, 0.8078], ["O", 0.6634, 0.8914, 0.5925], ["O", 0.5267, 0.6798, 0.8693], ["O", 0.6156, 0.629, 0.2834], ["Mg", 0.0348, 0.5911, 0.3296], ["O", 0.0192, 0.9148, 0.5362], ["N", 0.3734, 0.6784, 0.8004], ["Al", 0.7778, 0.4457, 0.3664], ["Al", 0.9331, 0.6337, 0.8337], ["O", 0.7412, 0.0014, 0.3173], ["Mg", 0.4362, 0.239, 0.5363], ["O", 0.9833, 0.3783, 0.642], ["O", 0.3126, 0.3922, 0.2895], ["O", 0.2172, 0.5643, 0.7016], ["O", 0.8632, 0.8378, 0.6223], ["O", 0.6582, 0.5073, 0.3809], ["Al", 0.7231, 0.0284, 0.5463], ["Mg", 0.0673, 0.3392, 0.3942], ["Mg", 0.0814, 0.3586, 0.7039], ["Mg", 0.7464, 0.3149, 0.6115], ["O", 0.3464, 0.1476, 0.3499], ["Mg", 0.0136, 0.2505, 0.8311], ["O", 0.9655, 0.1183, 0.4101], ["O", 0.2202, 0.523, 0.2322], ["O", 0.7718, 0.7802, 0.3621], ["Mg", 0.6923, 0.6647, 0.4261], ["N", 0.9868, 0.5399, 0.7898], ["Mg", 0.0108, 0.0348, 0.4796], ["N", 0.0333, 0.872, 0.4385], ["Al", 0.9604, 0.4882, 0.4591], ["Mg", 0.1644, 0.5867, 0.8331], ["N", 0.5188, 0.9711, 0.8656], ["O", 0.2867, 0.8248, 0.7306], ["Al", 0.5751, 0.903, 0.6508], ["Al", 0.7093, 0.7464, 0.5876], ["Mg", 0.3691, 0.3109, 0.7515], ["Al", 0.7431, 0.5068, 0.5422], ["O", 0.8429, 0.3535, 0.2176], ["Al", 0.6454, 0.1445, 0.8424], ["Al", 0.503, 0.5909, 0.5088], ["Mg", 0.2348, 0.2356, 0.3374], ["O", 0.1661, 0.6372, 0.594], ["N", 0.0816, 0.4317, 0.3242], ["N", 0.5031, 0.6452, 0.4421], ["O", 0.6806, 0.9233, 0.792], ["N", 0.6693, 0.3422, 0.677], ["Mg", 0.2316, 0.2903, 0.5518], ["O", 0.3984, 0.134, 0.7182], ["Mg", 0.9563, 0.9409, 0.3822], ["Mg", 0.1986, 0.9664, 0.3181], ["O", 0.2594, 0.9932, 0.2449], ["Mg", 0.8327, 0.8775, 0.7885], ["Al", 0.5983, 0.3982, 0.8339], ["Mg", 0.351, 0.2779, 0.4475], ["Al", 0.8436, 0.3524, 0.7854], ["O", 0.3879, 0.3382, 0.1967], ["O", 0.6458, 0.0555, 0.689], ["O", 0.4534, 0.4214, 0.8173], ["N", 0.1469, 0.6062, 0.4721], ["Al", 0.3793, 0.531, 0.8333], ["O", 0.9429, 0.796, 0.8231], ["Al", 0.3664, 0.8293, 0.3578], ["O", 0.6656, 0.0689, 0.4194], ["Mg", 0.6204, 0.7902, 0.3204], ["O", 0.0228, 0.6759, 0.6694], ["Mg", 0.3888, 0.1721, 0.2142], ["Al", 0.3648, 0.7115, 0.7343], ["Mg", 0.213, 0.8437, 0.6084], ["O", 0.616, 0.3442, 0.5662], ["O", 0.8022, 0.1901, 0.5768], ["Mg", 0.3764, 0.0365, 0.8667], ["Al", 0.5842, 0.1771, 0.7117], ["O", 0.8452, 0.5351, 0.4883], ["O", 0.4389, 0.1438, 0.4695], ["Al", 0.1923, 0.568, 0.535], ["O", 0.2775, 0.3704, 0.3958], ["Mg", 0.2213, 0.3308, 0.219], ["Al", 0.5916, 0.6389, 0.6888], ["O", 0.068, 0.0414, 0.3228], ["O", 0.9442, 0.5436, 0.3976], ["Al", 0.0159, 0.9745, 0.5953], ["O", 0.5089, 0.4582, 0.7096], ["O", 0.8677, 0.5174, 0.5873], ["O", 0.1904, 0.7888, 0.3457], ["Al", 0.0962, 0.9678, 0.8335], ["O", 0.3511, 0.2636, 0.6028], ["Al", 0.671, 0.0886, 0.3513], ["O", 0.663, 0.167, 0.7714], ["O", 0.0995, 0.9548, 0.7271], ["N", 0.5039, 0.742, 0.6881], ["Al", 0.8378, 0.1338, 0.4452], ["Mg", 0.2487, 0.1494, 0.6592], ["Al", 0.7617, 0.0696, 0.7447], ["Al", 0.9835, 0.2696, 0.5915], ["O", 0.3833, 0.8743, 0.424], ["Mg", 0.9169, 0.7466, 0.4979], ["H", 0.1938, 0.9175, 0.2238], ["H", 0.2578, 0.6008, 0.2092], ["H", 0.9595, 0.1531, 0.1981], ["H", 0.8119, 0.2758, 0.1948], ["H", 0.143, 0.9977, 0.9242], ["H", 0.763, 0.5353, 0.9031], ["H", 0.5811, 0.6838, 0.8981], ["H", 0.1124, 0.755, 0.8973]]}, "definitions": "The barrier for holes is the channel's valence edge less the insulator's, and that for electrons is the insulator's conduction edge less the channel's. By our own rule, the glass's valence edge passes over one filled level for every 20 anions, which in oxides usually puts it 0.2 to 0.7 eV under the highest, and with nitrogen can put it further. Its conduction edge passes over up to as many empty levels that are spread over fewer than ten atoms.", "run_times": ["r²SCAN and HSE06 on the channel in our DFT code, 2 runs (3 to 12 atoms): 22 to 28 s each on 16 vCPUs (AMD EPYC, Intel Xeon).", "melt, quench and vibrations of the glass with PET-MAD, 6 runs (128 atoms): 2,380 to 2,779 s each on 4 vCPUs (AMD EPYC).", "r²SCAN relaxation of the glass in our DFT code, 6 runs (128 atoms): 133 to 356 s each on 16 vCPUs (AMD EPYC).", "levels of the glass in our DFT code, once with HSE06 and twice with dielectric-dependent PBE0, 6 runs (128 atoms): 205 to 365 s each on 16 vCPUs (AMD EPYC, Intel Xeon).", "melt and quench of the film with PET-MAD, 16 runs (157 atoms): 1,321 to 4,149 s each on 4 vCPUs (AMD EPYC, Intel Xeon).", "relaxation of the sheet on the film with PET-MAD and D3, 16 runs (193 atoms): 454 to 934 s each on 4 vCPUs (AMD EPYC, Intel Xeon).", "r²SCAN+rVV10 relaxation of the stack in our DFT code, 16 runs (193 atoms): 60 to 250 s each on 16 vCPUs (AMD EPYC, Intel Xeon)."]}